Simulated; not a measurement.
{"formula": "ScGe", "space_group": "Immm", "property": "orbital make-up of the electronic states", "method": {"name": "r²SCAN, with Löwdin's projections of the states", "program": "our DFT code", "known_error": "In our tests on 61 crystals, our DFT code and VASP agreed within 0.05 eV on a centre and 1 point on a share nine times in ten, but another choice of orbitals often changes a share by 10 to 60% of itself, and typically moves a centre by 0.1 eV, or by 0.3 for an early metal's d and 0.7 for a metal's p."}, "notes": ["Our DFT code projects the states on free atoms' orbitals, made orthogonal by Löwdin's method, and our own script averages over energy, so counts and shares are approximate.", "A shell's centre is the mean energy of the middle 80% of its filled states, over all its element's atoms, and its marks are the means around their 10% and 90% points. Its count includes its share of the bonds, so a formally empty shell has one too.", "Energies are from the Fermi level, and states are counted down to −17 eV. A shell may have gaps between its marks, so its centre is a mean and needn't be a level. Weight in a distant band can pull a mark far out, and the centre too.", "Densities of states are of both spins, and are converged to about 5%, except beside narrow peaks and in dips. Those at the Fermi level are averaged over about 0.1 eV, so beside a steep edge they take in its tail.", "The rest of the states lies in shells that aren't named, such as most elements' outer s, or in no orbital, as between the atoms. Most metals' empty p shells aren't projected on, so their neighbours' counts and shares take in part of that weight.", "The d shell of Sc is wide enough to take in part of the neighbours' states, so its weight in the filled states and at the Fermi level can be too high."], "structure": {"cell": {"a": 3.942, "b": 3.939, "c": 14.906}, "sites": [["Sc", "2a", 0, 0, 0], ["Sc", "4j", 0.5, 0, 0.1746], ["Ge", "2c", 0.5, 0.5, 0], ["Ge", "4j", 0.5, 0, 0.3586]], "relaxed_in": "r²SCAN", "starting_structure": "a calculated one from the Alexandria database"}, "values": {"filled_shells": {"Sc 3d": {"electrons_per_atom": 1.9, "centre_eV": -1.98, "lower_mark_eV": -6.5, "upper_mark_eV": -0.3}, "Ge 4s": {"electrons_per_atom": 1.4, "centre_eV": -8.72, "lower_mark_eV": -10.8, "upper_mark_eV": -4.9}, "Ge 4p": {"electrons_per_atom": 3.1, "centre_eV": -2.81, "lower_mark_eV": -6.0, "upper_mark_eV": -1.1}}, "states_at_the_fermi_level_per_eV_per_atom": 0.55, "mean_states_per_eV_per_atom_in_ranges_from_the_fermi_level": {"−1.5 to 0 eV": 0.49, "−0.3 to 0 eV": 0.51, "0 to 0.3 eV": 0.67, "0 to 1.5 eV": 0.64}, "shares_at_the_fermi_level_percent": {"Sc 3d": 74, "Ge 4p": 16, "Ge 4s": 3, "the rest": 7}, "states_at_the_fermi_level_per_eV_per_atom_of_its_element": {"Sc 3d": 0.82, "Ge 4s": 0.029, "Ge 4p": 0.18}}, "ground_state": {"method": "r²SCAN", "program": "our DFT code", "energy_above_hull_meV_per_atom": 112, "magnetic_order": "none"}, "notes_on_the_results": {"notes": ["Within 1.5 eV of the Fermi level the density of states, per eV and atom and averaged over about 0.1 eV, is highest (0.79) at the lower end of that range. Within 1.5 eV of the Fermi level it is lowest (0.31) at −0.75 eV.", "The remaining notes are on the crystal's structure and ground state.", "The crystal lies 112 meV per atom above another structure of this formula, one from the Materials Project in space group Cmcm."]}, "run_times": {"this_property": ["Our DFT code, r²SCAN single point with density of states (6 atoms, 9×9×9 k-mesh, 17×17×17 k-mesh for the density of states): 19 s on 16 vCPUs (AMD EPYC)."]}}